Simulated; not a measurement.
{"formula": "Te2SeO7", "space_group": "Pmn2_1", "property": "large polarons", "method": {"name": "r²SCAN+rVV10, by Fröhlich's model and Feynman's solution of it, from the band masses, the Born charges and the vibrations at Γ, with the response to a field in r²SCAN", "program": "dft", "known_error": "In our tests on six simple semiconductors and halides, the electrons' coupling lay within 20% of the value that follows from measurements in five (listed by Devreese, arXiv:cond-mat/0004497) and was half of it in CuCl (whose measured phonon we took from memory), and holes, edges of d or f bands and compounds of Pb, Bi or Po weren't tested."}, "notes": ["Spin–orbit coupling is left out. Where an edge is made of the levels of Te or Se, other than s levels, it can change that carrier's mass severalfold, and the other values change with the mass.", "Masses are in electron masses, at the polar phonons' energy from each band edge, and α is the Fröhlich coupling. The model leaves out short-range forces, which can trap a carrier whatever its α.", "Here k is in the reciprocal vectors of the cell that is given.", "The remaining notes are on the crystal's structure and ground state.", "The gap in r²SCAN+rVV10 is typically 20 to 30% too narrow, by our tests."], "structure": {"cell": {"a": 8.577, "b": 7.371, "c": 4.768}, "sites": [["Te", "4b", 0.2062, 0.1709, 0], ["Se", "2a", 0, 0.4595, 0.4315], ["O", "2a", 0, 0.103, 0.1293], ["O", "2a", 0, 0.3027, 0.6792], ["O", "2a", 0, 0.6649, 0.5561], ["O", "4b", 0.1588, 0.431, 0.2363], ["O", "4b", 0.2147, 0.9165, 0.8469]], "relaxed_in": "r²SCAN+rVV10", "starting_structure": "a calculated one from the Open Quantum Materials Database"}, "values": {"electron_frohlich_coupling": 3.59, "electron_polaron_binding_meV": 204, "electron_polaron_mass_m_e": 3.7, "hole_frohlich_coupling": 4.07, "hole_polaron_binding_meV": 233, "hole_polaron_mass_m_e": 5.4, "mean_longitudinal_polar_phonon_meV": 54}, "ground_state": {"method": "r²SCAN+rVV10", "program": "dft", "energy_above_hull_meV_per_atom": 37, "magnetic_order": "none"}, "notes_on_the_results": {"notes": ["ε∞ is 4.01 and ε₀ is 14.1, and 1/ε∞ − 1/ε₀, as a mean over directions, is 0.179. The longitudinal polar modes that screen most lie between 18 and 106 meV. One mean stands for them only roughly.", "Electrons, at the zone-boundary point k = (0, 0.5, 0.5): the conductivity mass is 1.4, and α uses ⟨√m⟩² = 1.4, over 2 bands. Summed over the polar modes, α is 3.59, and with a mean phonon of 54 meV the length √(ħ/2mω) is 7.0 Å. The polaron is bound by 204 meV, and its mass is 3.7. With the band's anisotropy, the coupling is taken to add to the polaron's mass as α = 4.15 would in a round band. The bands' mixing, which is left out, would make the polaron heavier. By direction and band, the masses run from about 0.79 to 5.2 or more, so one mass stands for them only roughly. Another valley at a point near k = (0.46, 0.5, 0), 0.14 eV further from the gap, is left out.", "Holes, at the zone-boundary point k = (0, 0.5, 0): the conductivity mass is 1.7, and α uses ⟨√m⟩² = 1.9. Summed over the polar modes, α is 4.07, and with a mean phonon of 54 meV the length √(ħ/2mω) is 6.2 Å. The polaron is bound by 233 meV, and its mass is 5.4. With the band's anisotropy, the coupling is taken to add to the polaron's mass as α = 4.55 would in a round band. By direction and band, the masses run from about 1.0 to 3.9 or more, so one mass stands for them only roughly."]}, "run_times": {"this_property": ["r²SCAN+rVV10 finite-difference Γ-point phonons with their ground state (20 atoms, 45 k-points): 2.5 min on 16 vCPUs (AMD EPYC).", "r²SCAN DFPT permittivity and Born charges with their ground state (20 atoms, 45 k-points, further k-points of its own for the field's response): 19 s on 16 vCPUs (AMD EPYC).", "r²SCAN+rVV10 single point with band energies, 4 runs (20 atoms, 45 k-points): from 10 s (bands at 24 k-points) to 16 s (bands at 56 k-points) on 16 vCPUs (AMD EPYC), summing to 52 s.", "r²SCAN+rVV10 single point with band energies (20 atoms, 45 k-points, bands at 4 k-points): 21 s on 4 vCPUs (AMD EPYC).", "Together these used 60 vCPU-minutes."]}}